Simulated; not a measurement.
{"material": "amorphous Al₀.₉Mg₀.₁O₁.₄₅ on monolayer MoSe₂", "family": "amorphous insulators on monolayer channels", "design": {"channel": "MoSe2", "host": "Al", "guest": "Mg", "share": 0.1, "nitrogen": 0}, "what": "one periodic stack of amorphous Al₀.₉Mg₀.₁O₁.₄₅ and monolayer MoSe₂, with two interfaces", "formula": "Al54Mg6Mo12H8O91Se24", "method": "A stack is periodic, with one perfect trigonal prismatic sheet of 12 formula units between the two faces of a film of the insulator. The film was melted and quenched alone by the learned potential PET-MAD, with every mass set to 25 u, and four hydrogens on each face, which extra anions balance (two H₂O in an oxide). Restraints kept it within 21 Å, the anions apart, and each hydrogen on an anion near its face. That potential, with D3's dispersion, laid the sheet on the film and set the stack's height. Then r²SCAN+rVV10 relaxed its atoms for up to about eight steps at Γ, and r²SCAN at one other k-point lined up the sheet and the film's middle by the potentials at their atoms. The insulator's edges are medians over 6 cells of the glass alone, which PET-MAD quenched and r²SCAN relaxed. They are from PBE0 with 1/ε∞ of exact exchange, in one snapshot of PET-MAD's zero-point and 300 K vibrations. The sheet is cut from the 2H crystal, as r²SCAN+rVV10 relaxes that. Its edges are the free sheet's in HSE06, each moved as spin–orbit coupling moves r²SCAN's. The code is our DFT code, but for the crystal, the spin–orbit shifts and the glass's ε∞, which are VASP's.", "check_against_measurements": {"summary": "This method failed its check, against 20 barriers for holes by photoemission on MoS₂ and WS₂ of one or more layers. A change of insulator was 1.31 eV off (root mean square), where 0.5 was allowed and predicting no change gives 1.28. The values were 1.0 eV off, and the worst, one each of TiO₂ and ZnO, 2.5 eV. Three changes of channel on silica were 0.95 eV off, against 0.57. Six conduction edges by internal photoemission were from 0.4 eV too low to 1.4 eV too high. These figures are from before hydrogen was tethered to the anions in the melt. The channel's gap, which the barrier for electrons subtracts, is unchecked, as are the density, the permittivity and the bonds.", "properties": {}}, "caveats": ["The barriers rest on the dipoles of the film's faces, which the potential and the assumed amount of hydrogen set, and the standard errors leave that out. The potential feels no long-range field, and nothing keeps a film unpolarised. So a stack's barriers are for the film's middle, between faces whose own can differ by 2 eV. An insulator that is grown on a sheet may meet it quite differently, and its screening of the sheet's gap isn't included.", "A stack has a gap if r²SCAN gives it over 0.3 eV at its one k-point. The others are averaged in, and the mean is unsound if they are the majority.", "By our own rule, a cell is partly crystallised if its cations' strongest Bragg peak is over half a perfect crystal's. Glassy ones have 0.15 to 0.4 of it, and some lie between.", "The hybrid's gaps of these glasses can miss those of real films by about 2 eV either way. Silica's is 9.9 eV against a measured 8.9 (Afanas'ev and Stesmans, 2000).", "The quick quench leaves defects in some films, such as molecules of water, or silicon with under four anions."], "this_stack": {"electron_barrier_ev": 1.55, "hole_barrier_ev": 3.732, "r2scan_gap_at_one_k_point_ev": 2.0}, "mean_of_all_stacks": {"electron_barrier_ev": 1.892, "hole_barrier_ev": 3.392, "percent_with_a_gap": 100.0}, "partly_crystallised": false, "strongest_bragg_peak_of_the_cations": 0.226, "closest_pair_across_without_hydrogen": {"atoms": "Se–O", "angstrom": 3.21}, "hydrogens_on_no_anion": 0, "oxygens_with_two_or_more_hydrogens": 0, "quench_ps": 14.1, "structure_from_learned_potential": {"lattice_angstrom": [[11.46, 0.0, 0.0], [-5.73, 9.924, 0.0], [0.0, 0.0, 26.623]], "sites_fractional": [["Mo", 0.1725, 0.6757, 0.0683], ["Se", 0.8421, 0.3452, 0.0074], ["Se", 0.8379, 0.3438, 0.1319], ["Mo", 0.3409, 0.0123, 0.0675], ["Se", 0.006, 0.6777, 0.007], ["Se", 0.0083, 0.6776, 0.1315], ["Mo", 0.1746, 0.1777, 0.0704], ["Se", 0.8409, 0.8452, 0.0077], ["Se", 0.8402, 0.8432, 0.1322], ["Mo", 0.3402, 0.5111, 0.0693], ["Se", 0.0069, 0.1775, 0.0099], ["Se", 0.007, 0.1776, 0.1329], ["Mo", 0.5097, 0.8442, 0.0677], ["Se", 0.1725, 0.5084, 0.007], ["Se", 0.1747, 0.5127, 0.132], ["Mo", 0.5073, 0.3453, 0.0685], ["Se", 0.1718, 0.0114, 0.0068], ["Se", 0.1758, 0.0101, 0.1317], ["Mo", 0.6734, 0.6776, 0.0693], ["Se", 0.3384, 0.3433, 0.0071], ["Se", 0.3419, 0.3456, 0.1316], ["Mo", 0.8394, 0.0103, 0.0704], ["Se", 0.5072, 0.6757, 0.0064], ["Se", 0.5069, 0.6783, 0.1309], ["Mo", 0.6734, 0.1781, 0.0685], ["Se", 0.3405, 0.8434, 0.0058], ["Se", 0.3429, 0.8448, 0.1273], ["Mo", 0.8403, 0.5111, 0.0695], ["Se", 0.5079, 0.1792, 0.0056], ["Se", 0.5058, 0.1784, 0.1296], ["Mo", 0.0073, 0.8441, 0.0698], ["Se", 0.6748, 0.512, 0.0069], ["Se", 0.6729, 0.5108, 0.131], ["Mo", 0.007, 0.3452, 0.0707], ["Se", 0.6766, 0.0122, 0.0064], ["Se", 0.672, 0.0116, 0.1307], ["Al", 0.8435, 0.8605, 0.5548], ["O", 0.4928, 0.3342, 0.8325], ["O", 0.9636, 0.0385, 0.5421], ["Al", 0.6403, 0.4733, 0.4194], ["O", 0.1301, 0.8175, 0.4037], ["O", 0.5303, 0.7847, 0.4553], ["Al", 0.6501, 0.257, 0.2859], ["O", 0.3515, 0.5953, 0.2776], ["O", 0.752, 0.7852, 0.4049], ["O", 0.9379, 0.2371, 0.3642], ["Al", 0.1524, 0.9466, 0.3656], ["O", 0.7016, 0.5578, 0.7132], ["O", 0.6975, 0.5465, 0.3619], ["Al", 0.6613, 0.6844, 0.3473], ["Al", 0.9084, 0.8999, 0.2892], ["Al", 0.5543, 0.2581, 0.7848], ["O", 0.7896, 0.2253, 0.4598], ["Al", 0.0018, 0.7964, 0.6061], ["O", 0.0938, 0.9037, 0.7491], ["O", 0.6278, 0.1506, 0.7819], ["Mg", 0.0739, 0.7951, 0.4845], ["O", 0.8072, 0.3988, 0.3099], ["Al", 0.3534, 0.6726, 0.4669], ["O", 0.3459, 0.6143, 0.6866], ["O", 0.0155, 0.1702, 0.9], ["O", 0.0182, 0.893, 0.2467], ["Al", 0.0298, 0.0693, 0.4811], ["O", 0.3141, 0.2702, 0.6025], ["Al", 0.5743, 0.4035, 0.6873], ["O", 0.7727, 0.7331, 0.2951], ["Al", 0.1738, 0.574, 0.6938], ["O", 0.1622, 0.5557, 0.5699], ["O", 0.2445, 0.4105, 0.3738], ["Al", 0.3466, 0.4713, 0.316], ["O", 0.4831, 0.5702, 0.3589], ["O", 0.6813, 0.0227, 0.3781], ["O", 0.4171, 0.4041, 0.6887], ["O", 0.3553, 0.7881, 0.6234], ["Al", 0.8045, 0.2772, 0.7839], ["Al", 0.6376, 0.1518, 0.7071], ["O", 0.4003, 0.5371, 0.5954], ["O", 0.0958, 0.7154, 0.6006], ["O", 0.8277, 0.2437, 0.7197], ["O", 0.1569, 0.3644, 0.6472], ["O", 0.3084, 0.0095, 0.6826], ["Al", 0.1107, 0.8175, 0.2636], ["O", 0.3837, 0.1219, 0.4818], ["O", 0.5968, 0.4874, 0.5421], ["O", 0.3199, 0.5019, 0.4689], ["O", 0.5994, 0.8025, 0.3306], ["Al", 0.4051, 0.4794, 0.4134], ["O", 0.6319, 0.3921, 0.2558], ["O", 0.9716, 0.6137, 0.7543], ["Al", 0.9129, 0.9208, 0.4069], ["Al", 0.1397, 0.6726, 0.4068], ["O", 0.5661, 0.5607, 0.4489], ["O", 0.9951, 0.9361, 0.3506], ["Al", 0.5578, 0.8477, 0.5276], ["Al", 0.8065, 0.5596, 0.7644], ["O", 0.6756, 0.1913, 0.6413], ["O", 0.4268, 0.084, 0.5857], ["Al", 0.9555, 0.1693, 0.574], ["O", 0.0051, 0.6464, 0.28], ["Al", 0.9766, 0.0064, 0.6594], ["O", 0.7938, 0.1336, 0.5611], ["Mg", 0.9183, 0.4376, 0.4695], ["Al", 0.2567, 0.2932, 0.6616], ["O", 0.0659, 0.5319, 0.3642], ["O", 0.2479, 0.8675, 0.5275], ["O", 0.3461, 0.1893, 0.7702], ["O", 0.2266, 0.9385, 0.3104], ["Al", 0.0149, 0.1723, 0.8361], ["O", 0.5165, 0.1086, 0.2409], ["O", 0.1835, 0.3043, 0.8125], ["Al", 0.7711, 0.7401, 0.6763], ["O", 0.5848, 0.8808, 0.2423], ["Al", 0.0551, 0.7491, 0.715], ["Al", 0.3933, 0.2414, 0.3441], ["Al", 0.453, 0.5642, 0.7159], ["O", 0.9309, 0.7268, 0.6672], ["O", 0.5708, 0.2693, 0.7178], ["Al", 0.717, 0.4437, 0.5265], ["Al", 0.9827, 0.4905, 0.3027], ["Al", 0.9033, 0.2082, 0.2981], ["O", 0.0252, 0.3703, 0.2811], ["O", 0.3113, 0.7191, 0.411], ["O", 0.4556, 0.8982, 0.3158], ["O", 0.7295, 0.1508, 0.287], ["O", 0.8778, 0.4785, 0.5504], ["Al", 0.465, 0.7611, 0.2859], ["Al", 0.362, 0.8877, 0.6764], ["O", 0.1896, 0.217, 0.4703], ["O", 0.067, 0.6218, 0.4665], ["O", 0.1786, 0.5639, 0.8269], ["Al", 0.234, 0.0622, 0.7284], ["Al", 0.4728, 0.4242, 0.5868], ["O", 0.7069, 0.8188, 0.515], ["O", 0.7473, 0.457, 0.4612], ["Al", 0.4673, 0.7083, 0.631], ["O", 0.9601, 0.0201, 0.8091], ["O", 0.6453, 0.2665, 0.5395], ["Al", 0.2523, 0.7432, 0.5676], ["Al", 0.702, 0.161, 0.5146], ["O", 0.8283, 0.8551, 0.6212], ["O", 0.5512, 0.0005, 0.5138], ["Mg", 0.6773, 0.0255, 0.6238], ["Al", 0.2189, 0.4477, 0.5889], ["Al", 0.9411, 0.8966, 0.7705], ["Mg", 0.2747, 0.0784, 0.6162], ["O", 0.0137, 0.4747, 0.6539], ["Al", 0.0074, 0.5383, 0.5933], ["O", 0.2601, 0.1151, 0.3835], ["O", 0.1004, 0.4242, 0.732], ["Al", 0.6496, 0.7321, 0.4579], ["O", 0.1052, 0.3127, 0.5472], ["O", 0.5891, 0.6858, 0.6756], ["Al", 0.3953, 0.9987, 0.2878], ["Al", 0.4014, 0.0191, 0.5233], ["O", 0.7416, 0.3996, 0.794], ["O", 0.9454, 0.2811, 0.8143], ["O", 0.8246, 0.7204, 0.7933], ["Al", 0.6777, 0.982, 0.31], ["O", 0.1531, 0.1388, 0.6932], ["Al", 0.1158, 0.4137, 0.7969], ["O", 0.0516, 0.3738, 0.447], ["Al", 0.3197, 0.1886, 0.4427], ["O", 0.9359, 0.141, 0.6421], ["O", 0.9312, 0.7742, 0.5454], ["Al", 0.3504, 0.3374, 0.7973], ["O", 0.5893, 0.8464, 0.5937], ["O", 0.4341, 0.5045, 0.7766], ["O", 0.8707, 0.8994, 0.7117], ["O", 0.3641, 0.3339, 0.3008], ["O", 0.9089, 0.0596, 0.4369], ["O", 0.4476, 0.3384, 0.4085], ["O", 0.5362, 0.9756, 0.6914], ["O", 0.0839, 0.9695, 0.6209], ["O", 0.4893, 0.1698, 0.3243], ["Mg", 0.7807, 0.5564, 0.2949], ["O", 0.2051, 0.7429, 0.7037], ["O", 0.2741, 0.8602, 0.2378], ["Mg", 0.5027, 0.8576, 0.387], ["O", 0.8568, 0.0269, 0.2922], ["O", 0.5733, 0.3689, 0.6242], ["O", 0.0212, 0.9265, 0.4562], ["Al", 0.8206, 0.1397, 0.4115], ["O", 0.3778, 0.7319, 0.5282], ["Al", 0.0826, 0.3897, 0.3811], ["Al", 0.9822, 0.314, 0.6816], ["Al", 0.5813, 0.2269, 0.6008], ["Al", 0.1645, 0.3572, 0.4833], ["H", 0.5409, 0.3732, 0.25], ["H", 0.5538, 0.0658, 0.2204], ["H", 0.2978, 0.843, 0.205], ["H", 0.6377, 0.8564, 0.2213], ["H", 0.1374, 0.6167, 0.8184], ["H", 0.7426, 0.7137, 0.8061], ["H", 0.0357, 0.2519, 0.917], ["H", 0.5584, 0.4087, 0.8521]]}, "structure_after_r2scan": {"lattice_angstrom": [[11.46, 0.0, 0.0], [-5.73, 9.924, 0.0], [0.0, 0.0, 26.623]], "sites_fractional": [["Mo", 0.2523, 0.759, 0.0711], ["Se", 0.9201, 0.4262, 0.0093], ["Se", 0.9179, 0.4259, 0.1345], ["Mo", 0.4191, 0.0939, 0.0709], ["Se", 0.0852, 0.7598, 0.0092], ["Se", 0.0843, 0.759, 0.1333], ["Mo", 0.2533, 0.2595, 0.0723], ["Se", 0.9203, 0.9277, 0.0087], ["Se", 0.919, 0.9266, 0.1341], ["Mo", 0.4184, 0.5924, 0.0715], ["Se", 0.0875, 0.2618, 0.0107], ["Se", 0.0858, 0.2594, 0.1347], ["Mo", 0.5877, 0.9269, 0.0704], ["Se", 0.2517, 0.5921, 0.0091], ["Se", 0.2534, 0.5941, 0.1346], ["Mo", 0.5864, 0.4273, 0.0713], ["Se", 0.2519, 0.0937, 0.009], ["Se", 0.2533, 0.0924, 0.1345], ["Mo", 0.7544, 0.76, 0.0709], ["Se", 0.4186, 0.4258, 0.0093], ["Se", 0.4202, 0.427, 0.1344], ["Mo", 0.9191, 0.0929, 0.0715], ["Se", 0.5861, 0.7585, 0.0086], ["Se", 0.5875, 0.7597, 0.1326], ["Mo", 0.7526, 0.2595, 0.0713], ["Se", 0.4192, 0.9264, 0.0085], ["Se", 0.4218, 0.9275, 0.1317], ["Mo", 0.9182, 0.592, 0.0714], ["Se", 0.5865, 0.2606, 0.0087], ["Se", 0.5858, 0.2604, 0.1334], ["Mo", 0.0857, 0.9273, 0.0716], ["Se", 0.7531, 0.5928, 0.0086], ["Se", 0.7528, 0.5934, 0.1341], ["Mo", 0.0863, 0.4276, 0.0725], ["Se", 0.7542, 0.0941, 0.0085], ["Se", 0.7523, 0.0927, 0.1339], ["Al", 0.8241, 0.8423, 0.5545], ["O", 0.4717, 0.3125, 0.8317], ["O", 0.9458, 0.0199, 0.5417], ["Al", 0.6241, 0.4566, 0.4184], ["O", 0.1159, 0.802, 0.401], ["O", 0.512, 0.7663, 0.455], ["Al", 0.6354, 0.243, 0.2851], ["O", 0.3348, 0.5812, 0.2772], ["O", 0.7345, 0.7692, 0.4038], ["O", 0.9212, 0.2208, 0.3637], ["Al", 0.1374, 0.9311, 0.363], ["O", 0.6816, 0.5374, 0.7135], ["O", 0.6818, 0.5309, 0.3611], ["Al", 0.6447, 0.6683, 0.346], ["Al", 0.8938, 0.8845, 0.2877], ["Al", 0.5344, 0.2374, 0.7845], ["O", 0.7725, 0.2072, 0.4593], ["Al", 0.9825, 0.7757, 0.6054], ["O", 0.0734, 0.8818, 0.7479], ["O", 0.6081, 0.1303, 0.7819], ["Mg", 0.0573, 0.7778, 0.4836], ["O", 0.7936, 0.385, 0.3082], ["Al", 0.3348, 0.6538, 0.4662], ["O", 0.3255, 0.5936, 0.6861], ["O", 0.9765, 0.1311, 0.901], ["O", 0.0037, 0.8763, 0.2455], ["Al", 0.0123, 0.0504, 0.4807], ["O", 0.2957, 0.2497, 0.6017], ["Al", 0.5556, 0.3834, 0.687], ["O", 0.7579, 0.7179, 0.2943], ["Al", 0.1536, 0.5526, 0.6941], ["O", 0.1435, 0.5362, 0.5699], ["O", 0.2279, 0.3944, 0.3733], ["Al", 0.3298, 0.4563, 0.3151], ["O", 0.4669, 0.5537, 0.3582], ["O", 0.6653, 0.0045, 0.3778], ["O", 0.399, 0.3848, 0.6869], ["O", 0.3364, 0.7687, 0.623], ["Al", 0.7846, 0.257, 0.7839], ["Al", 0.6171, 0.1299, 0.7073], ["O", 0.3816, 0.517, 0.5945], ["O", 0.0766, 0.6952, 0.6005], ["O", 0.8082, 0.2235, 0.7197], ["O", 0.1376, 0.3431, 0.646], ["O", 0.2886, 0.9884, 0.6817], ["Al", 0.0987, 0.8026, 0.261], ["O", 0.365, 0.102, 0.4807], ["O", 0.5791, 0.4681, 0.5421], ["O", 0.3036, 0.4836, 0.4683], ["O", 0.5823, 0.7858, 0.3292], ["Al", 0.3888, 0.4625, 0.4126], ["O", 0.6169, 0.3786, 0.2553], ["O", 0.9508, 0.5911, 0.7524], ["Al", 0.8963, 0.9036, 0.4057], ["Al", 0.123, 0.656, 0.4051], ["O", 0.5503, 0.544, 0.4481], ["O", 0.9793, 0.9197, 0.3495], ["Al", 0.5388, 0.8286, 0.5268], ["Al", 0.7872, 0.5394, 0.7643], ["O", 0.6548, 0.1683, 0.6413], ["O", 0.4091, 0.0653, 0.585], ["Al", 0.9383, 0.1513, 0.5735], ["O", 0.994, 0.6317, 0.278], ["Al", 0.9564, 0.9855, 0.659], ["O", 0.7766, 0.1157, 0.5606], ["Mg", 0.9023, 0.4212, 0.4688], ["Al", 0.2376, 0.2725, 0.6607], ["O", 0.0497, 0.5148, 0.3629], ["O", 0.2286, 0.8498, 0.5281], ["O", 0.3249, 0.167, 0.7697], ["O", 0.2127, 0.9268, 0.3075], ["Al", 0.9917, 0.1502, 0.8376], ["O", 0.5019, 0.0971, 0.2397], ["O", 0.1616, 0.2814, 0.815], ["Al", 0.7505, 0.7208, 0.6757], ["O", 0.5682, 0.8727, 0.2428], ["Al", 0.0346, 0.7274, 0.7138], ["Al", 0.3772, 0.2258, 0.3428], ["Al", 0.4321, 0.5426, 0.7153], ["O", 0.909, 0.7055, 0.6662], ["O", 0.5504, 0.2484, 0.7175], ["Al", 0.699, 0.4244, 0.5258], ["Al", 0.969, 0.4751, 0.3007], ["Al", 0.887, 0.1916, 0.2976], ["O", 0.01, 0.353, 0.2801], ["O", 0.2939, 0.7006, 0.4103], ["O", 0.4394, 0.8845, 0.3162], ["O", 0.7132, 0.1357, 0.2877], ["O", 0.8605, 0.4598, 0.5496], ["Al", 0.4471, 0.7475, 0.2852], ["Al", 0.3424, 0.8665, 0.6763], ["O", 0.1724, 0.198, 0.4696], ["O", 0.0503, 0.6061, 0.465], ["O", 0.1678, 0.5456, 0.8246], ["Al", 0.2136, 0.0407, 0.7275], ["Al", 0.4543, 0.404, 0.5865], ["O", 0.689, 0.8021, 0.5143], ["O", 0.7292, 0.438, 0.4605], ["Al", 0.4477, 0.6884, 0.6303], ["O", 0.9422, 0.0027, 0.8073], ["O", 0.6279, 0.2474, 0.5393], ["Al", 0.2334, 0.7239, 0.5672], ["Al", 0.6845, 0.1423, 0.5139], ["O", 0.8077, 0.8376, 0.6209], ["O", 0.5331, 0.9822, 0.5133], ["Mg", 0.6612, 0.0051, 0.6235], ["Al", 0.2007, 0.4284, 0.5883], ["Al", 0.9223, 0.877, 0.7702], ["Mg", 0.2551, 0.0571, 0.6148], ["O", 0.9943, 0.4537, 0.6539], ["Al", 0.9885, 0.5182, 0.5932], ["O", 0.2443, 0.0986, 0.3822], ["O", 0.0814, 0.4012, 0.7318], ["Al", 0.6328, 0.7154, 0.4571], ["O", 0.0876, 0.294, 0.5461], ["O", 0.569, 0.666, 0.6751], ["Al", 0.3823, 0.9862, 0.2868], ["Al", 0.3834, 0.0004, 0.5227], ["O", 0.7218, 0.3794, 0.7937], ["O", 0.9257, 0.2622, 0.8148], ["O", 0.8102, 0.7013, 0.7937], ["Al", 0.6612, 0.9661, 0.3092], ["O", 0.1337, 0.1187, 0.6928], ["Al", 0.0971, 0.3916, 0.797], ["O", 0.0356, 0.3577, 0.4463], ["Al", 0.3028, 0.1707, 0.4415], ["O", 0.9165, 0.1208, 0.6418], ["O", 0.9103, 0.7544, 0.5454], ["Al", 0.3269, 0.3129, 0.7977], ["O", 0.5693, 0.8264, 0.5929], ["O", 0.4053, 0.4779, 0.7754], ["O", 0.8514, 0.8783, 0.7114], ["O", 0.3461, 0.318, 0.3003], ["O", 0.8926, 0.0424, 0.4363], ["O", 0.4313, 0.3212, 0.4078], ["O", 0.5155, 0.9533, 0.6924], ["O", 0.0641, 0.9485, 0.6208], ["O", 0.4755, 0.1562, 0.3239], ["Mg", 0.7666, 0.5421, 0.2939], ["O", 0.1854, 0.7219, 0.7035], ["O", 0.2634, 0.8429, 0.2366], ["Mg", 0.4859, 0.841, 0.3864], ["O", 0.841, 0.0111, 0.2911], ["O", 0.5554, 0.3487, 0.624], ["O", 0.0026, 0.9072, 0.4556], ["Al", 0.8041, 0.1224, 0.4108], ["O", 0.3584, 0.7135, 0.5275], ["Al", 0.0659, 0.3731, 0.3803], ["Al", 0.9628, 0.2929, 0.6816], ["Al", 0.5634, 0.207, 0.6005], ["Al", 0.1479, 0.3389, 0.4821], ["H", 0.5269, 0.3597, 0.2476], ["H", 0.5378, 0.0523, 0.2195], ["H", 0.2883, 0.827, 0.2039], ["H", 0.62, 0.8502, 0.2204], ["H", 0.1263, 0.5998, 0.8206], ["H", 0.7376, 0.6968, 0.8136], ["H", 0.0012, 0.205, 0.9235], ["H", 0.5346, 0.3825, 0.8536]]}, "definitions": "The barrier for holes is the channel's valence edge less the insulator's, and that for electrons is the insulator's conduction edge less the channel's. By our own rule, the glass's valence edge passes over one filled level for every 20 anions, which in oxides usually puts it 0.2 to 0.7 eV under the highest, and with nitrogen can put it further. Its conduction edge passes over up to as many empty levels that are spread over fewer than ten atoms.", "run_times": ["r²SCAN and HSE06 on the channel in our DFT code, 2 runs (3 to 12 atoms): 10 to 58 s each on 16 vCPUs (AMD EPYC).", "melt, quench and vibrations of the glass with PET-MAD, 6 runs (125 atoms): 3,907 to 4,171 s each on 4 vCPUs (AMD EPYC).", "r²SCAN relaxation of the glass in our DFT code, 6 runs (125 atoms): 93 to 195 s each on 16 vCPUs (AMD EPYC).", "levels of the glass in our DFT code, once with HSE06 and twice with dielectric-dependent PBE0, 6 runs (125 atoms): 194 to 330 s each on 16 vCPUs (AMD EPYC).", "melt and quench of the film with PET-MAD, 16 runs (159 atoms): 2,422 to 4,992 s each on 4 vCPUs (AMD EPYC).", "relaxation of the sheet on the film with PET-MAD and D3, 16 runs (195 atoms): 284 to 959 s each on 4 vCPUs (AMD EPYC, Intel Xeon).", "r²SCAN+rVV10 relaxation of the stack in our DFT code, 16 runs (195 atoms): 62 to 202 s each on 16 vCPUs (AMD EPYC, Intel Xeon)."]}